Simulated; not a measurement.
{"formula": "Hf4Zr2In3N3", "space_group": "C2/c", "property": "electric field gradients and quadrupole couplings", "method": {"name": "r²SCAN", "program": "dft", "known_error": "In our tests on 74 crystals, 83 quadrupole couplings of various elements lay typically 10% from the measured ones, and within 25% four times in five, though small ones can be far off."}, "notes": ["The gradients are for atoms at rest. Vzz is the tensor's principal value of largest size. A coupling is the size of eQVzz/h, for the isotope's tabulated quadrupole moment Q (Stone, IAEA, INDC(NDS)-0833, 2021). A site's number counts its element's sites in the structure's order.", "Spin–orbit coupling is left out, which can move the gradients at and beside Hf and In. In our tests it moved some heavy elements' by next to nothing, and Bi's in Bi₂Se₃ by over half."], "structure": {"cell": {"a": 9.76, "b": 5.634, "c": 15.176, "beta": 102.39}, "sites": [["Hf", "8f", 0.1111, 0.0856, 0.0834], ["Hf", "8f", 0.2233, 0.082, 0.4166], ["Zr", "8f", 0.0535, 0.4177, 0.9139], ["In", "4e", 0, 0.9231, 0.25], ["In", "8f", 0.1702, 0.4134, 0.2507], ["N", "4c", 0.25, 0.25, 0], ["N", "8f", 0.0855, 0.2438, 0.5]], "relaxed_in": "r²SCAN", "starting_structure": "a calculated one from the Open Quantum Materials Database"}, "values": {"sites": {"Hf1": {"Vzz_1e21_V_per_m2": 8.2, "asymmetry": 0.29, "isotope": "177Hf", "quadrupole_coupling_size_MHz": 668, "highest_NQR_line_MHz": 142}, "Hf2": {"Vzz_1e21_V_per_m2": 8.24, "asymmetry": 0.27, "isotope": "177Hf", "quadrupole_coupling_size_MHz": 671, "highest_NQR_line_MHz": 143}, "Zr": {"Vzz_1e21_V_per_m2": 3.68, "asymmetry": 0.25, "isotope": "91Zr", "quadrupole_coupling_size_MHz": 15.6, "highest_NQR_line_MHz": 4.64}, "In1": {"Vzz_1e21_V_per_m2": -22.7, "asymmetry": 0.1, "Vzz_axis": "at 37° to its shortest bond (to Hf)", "isotope": "115In", "quadrupole_coupling_size_MHz": 424, "highest_NQR_line_MHz": 70.6}, "In2": {"Vzz_1e21_V_per_m2": -22.7, "asymmetry": 0.09, "Vzz_axis": "at 37° to its shortest bond (to Hf)", "isotope": "115In", "quadrupole_coupling_size_MHz": 423, "highest_NQR_line_MHz": 70.5}, "N1": {"Vzz_1e21_V_per_m2": -0.2, "asymmetry": 0.18, "isotope": "14N", "quadrupole_coupling_size_MHz": 0.101, "highest_NQR_line_MHz": 0.08}, "N2": {"Vzz_1e21_V_per_m2": -0.19, "asymmetry": 0.27, "isotope": "14N", "quadrupole_coupling_size_MHz": 0.093, "highest_NQR_line_MHz": 0.076}}}, "ground_state": {"method": "r²SCAN", "program": "dft", "energy_above_hull_meV_per_atom": 0, "magnetic_order": "none"}, "notes_on_the_results": {"notes": ["By Löwdin's projections, In1's p orbital along the axis of Vzz holds 1.04 electrons, and the two across it 0.64 each on average; In2's p orbital along the axis of Vzz holds 1.04 electrons, and the two across it 0.64 each on average. These counts move charge from anions to cations, so they compare only between sites with like neighbours, and to about 0.03 electron. In our tests such counts followed large changes of a gradient, but not always those of about 10%.", "At Hf1, Hf2, Zr, N1 and N2, a coarser mesh of k-points may change the gradient by up to a quarter, or by 0.04 × 10²¹ V/m² where it is small."]}, "run_times": {"this_property": ["r²SCAN single point with electric field gradients, 2 runs (24 atoms): 42 s (225 k-points) and 1.9 min (540 k-points) on 16 vCPUs (Intel Xeon).", "r²SCAN single point (24 atoms, 225 k-points): 72 s on 16 vCPUs (Intel Xeon).", "Together these used 61 vCPU-minutes."]}}